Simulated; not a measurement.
{"formula": "Sr6IrPd", "space_group": "C2/m", "property": "one free layer's structure and bands, and the energy to peel it off the crystal", "method": {"name": "r²SCAN+rVV10", "program": "dft", "known_error": "In our tests its exfoliation energies lay within the wide scatter of measurements for three crystals and 35% under the one measurement for a fourth, and of gapless layers only graphene has been compared, whose work function it put 0.3 eV too low."}, "notes": ["The layer's values leave out spin–orbit coupling.", "The layer was relaxed with about 14 Å of vacuum between its images, keeping its symmetry, and wasn't tested for distortions or unstable vibrations. Its cell is converged to about 0.3% by its stress, with any steps made between relaxations in fixed cells.", "The space group and the ground state are the bulk crystal's, as are the sizes of the errors in the later notes, though their warnings about the method hold for the layer too."], "caution": "Some of these results are doubtful; see the notes after them.", "structure": {"free_layer": {"layer_group_in_its_standard_setting": "cmmm", "cell": {"a": 7.367, "b": 7.367, "gamma": 105.73}, "columns": ["element", "x", "y", "height_Å"], "atoms": [["Sr", 0.2419, 0.2419, -1.956], ["Sr", 0.7581, 0.7581, -1.956], ["Sr", 0.2467, 0.7533, 0.0], ["Sr", 0.7533, 0.2467, 0.0], ["Sr", 0.2419, 0.2419, 1.956], ["Sr", 0.7581, 0.7581, 1.956], ["Ir", 0.0, 0.0, 0.0], ["Pd", 0.5, 0.5, 0.0]], "relaxed_in": "r²SCAN+rVV10"}, "bulk_crystal": {"cell": {"a": 7.417, "b": 12.713, "c": 7.407, "beta": 107.28}, "sites": [["Sr", "4i", 0.2482, 0, 0.7574], ["Sr", "8j", 0.2398, 0.1574, 0.245], ["Ir", "2a", 0, 0, 0], ["Pd", "2d", 0, 0.5, 0.5]], "relaxed_in": "r²SCAN+rVV10", "starting_structure": "a calculated one from the Alexandria database"}}, "values": {"exfoliation_energy_meV_per_Å2": 40.6, "exfoliation_energy_meV_per_atom": 266, "layer_band_gap_eV": 0.0, "layer_states_at_fermi_level_per_eV_per_atom": 0.32, "layer_work_function_eV": 2.48, "layer_magnetic_order": "none", "layer_thickness_between_outermost_nuclei_Å": 3.91, "layer_strain_when_freed_percent": {"least": -1.6, "greatest": 1.2}, "layer_spacing_in_the_crystal_Å": 6.36, "shortest_contact_between_layers_Å": 4.36}, "ground_state": {"method": "r²SCAN+rVV10", "program": "dft", "energy_above_hull_meV_per_atom": 36, "magnetic_order": "none"}, "notes_on_the_results": {"notes": ["Those differ slightly, which adds to the error of any difference between the runs, and can by itself fail a check.", "The shortest contact between the crystal's layers is Sr–Sr, which may be partly a chemical bond, unlike those in the van der Waals crystals of our tests."]}, "run_times": {"this_property": ["r²SCAN+rVV10 single point, 5 runs (8 atoms, 704 k-points): 27 to 47 s each on 16 vCPUs (AMD EPYC), summing to 2.9 min.", "r²SCAN+rVV10 single point, 3 runs (8 atoms, 64 k-points, cell with vacuum): from 29 s to 86 s (spin-polarised) on 16 vCPUs (AMD EPYC), summing to 3.3 min.", "r²SCAN+rVV10 single point (8 atoms, 64 k-points, cell with vacuum): 57 s on 4 vCPUs (AMD EPYC).", "r²SCAN+rVV10 relaxation in a fixed cell, 5 runs (8 atoms, 64 k-points, cell with vacuum): from 65 s (3 steps) to 2.0 min (5 steps) on 16 vCPUs (AMD EPYC), summing to 7.1 min.", "r²SCAN+rVV10 single point with band energies (8 atoms, 64 k-points, bands at 70 k-points, cell with vacuum): 34 s on 16 vCPUs (AMD EPYC).", "Together these used 3.8 vCPU-hours."]}}